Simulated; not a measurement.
{"formula": "Li2CdCrCl6", "space_group": "P1", "property": "relaxed structure and formation energy", "method": {"name": "r²SCAN+U (U = 1 eV on Cr)", "program": "dft", "known_error": "On oxides and halides with a U in our tests, it missed measured formation enthalpies by 0.03 eV per atom and volumes by 1% on average. Its competing phases and elements may have used any of our builds. Put on one zero, their energies agreed within 0.13 meV per atom in nine of ten, but about one magnetic run in fifty ended in another state."}, "notes": ["A learned potential took the relaxation's first steps, and DFT finished it. No distortion of lower symmetry was looked for, except any that an order of spins or orbitals brings, so the crystal may be unstable against one.", "The hull is built from a list of measured and predicted phases of these elements, in the same method. Most of those were relaxed by a learned potential and then loosely by DFT, which in a few left the potential's cell as it was.", "The energies of the metals with a U, and of O₂, F₂ and Cl₂, each have a shift that is fitted to measured formation enthalpies.", "A label such as Li1 counts that element's sites, in the structure's order.", "The formation energy is relative to bcc Li, hcp Cd, Cr's fitted energy and Cl₂'s fitted energy.", "Our list of phases has no other structure of this formula, so none was compared.", "Its gap is called direct or indirect in the zone of the magnetic cell, which is twice as large as the crystal's primitive cell and folds its bands.", "In our tests on five chlorides and bromides, the gap in r²SCAN with a U was up to 1.5 eV too narrow.", "r²SCAN+U can choose the wrong magnetic order, or give one to a crystal that really has none.", "With a U, an order of the d orbitals can distort a crystal far more than it really does."], "caution": "Some of these results are doubtful; see the notes after them.", "structure": {"cell": {"a": 6.332, "b": 6.371, "c": 6.854, "alpha": 62.9, "beta": 89.55, "gamma": 62.62}, "sites": [["Li", "1a", 0, 0, 0], ["Li", "1a", 0.4979, 0.9908, 0.4883], ["Cd", "1a", 0.2971, 0.4014, 0.9043], ["Cr", "1a", 0.7978, 0.3943, 0.417], ["Cl", "1a", 0.0554, 0.535, 0.1984], ["Cl", "1a", 0.2188, 0.8849, 0.7075], ["Cl", "1a", 0.3799, 0.9139, 0.1887], ["Cl", "1a", 0.5892, 0.2025, 0.6806], ["Cl", "1a", 0.7145, 0.2185, 0.1992], ["Cl", "1a", 0.8805, 0.5263, 0.6764]], "relaxed_in": "r²SCAN+U (U = 1 eV on Cr)", "before_relaxation": {"source": "a calculated one from the Alexandria database", "space_group": "R3", "cell": {"a": 6.454, "c": 17.764}, "sites": [["Li", "3a", 0, 0, 0], ["Li", "3a", 0, 0, 0.4911], ["Cd", "3a", 0, 0, 0.1921], ["Cr", "3a", 0, 0, 0.6854], ["Cl", "9b", 0.0094, 0.3088, 0.5971], ["Cl", "9b", 0.0168, 0.6788, 0.7591]]}}, "values": {"formation_energy_eV_per_atom": -1.609, "energy_above_hull_meV_per_atom": 29, "band_gap_eV": 1.58, "gap_is_direct": false, "least_direct_gap_eV": 1.63, "density_g_per_cm3": 3.07, "volume_Å3_per_atom": 21.14, "magnetic_order": "antiferromagnetic", "kind_of_order_is_decided_in_this_method": true, "net_moment_μB_per_formula_unit": 0.0, "dimensions_of_bonding": 3, "is_polar": true, "nearest_neighbours_Å": {"Cr–Cl": 2.41, "Li–Cl": 2.44, "Cd–Cl": 2.52}, "neighbours": {"Li1 and Li2": "6 Cl at 2.44 to 2.95 Å [LiCl₆ octahedron, uneven bonds, angles 74 to 101°]", "Cd": "6 Cl at 2.52 to 2.74 Å [CdCl₆ octahedron, angles 82 to 101°]", "Cr": "6 Cl (4 at 2.41 to 2.44 and 2 at 2.77 to 2.80 Å) [CrCl₆ octahedron, uneven bonds, angles 84 to 97°]", "Cl1": "1 Cr at 2.41 Å, 2 Li at 2.48 and 2.95 Å and 1 Cd at 2.73 Å", "Cl2 and Cl3": "2 Li at 2.44 to 2.62 Å, 1 Cd at 2.52 to 2.59 Å and 1 Cr at 2.77 to 2.80 Å", "Cl4, Cl5 and Cl6": "1 Cr at 2.42 to 2.44 Å, 2 Li at 2.50 to 2.77 Å and 1 Cd at 2.64 to 2.74 Å"}, "shortest_distances_of_other_pairs_Å": {"Li–Cr": 3.45, "Li–Cd": 3.46}, "lowest_mixture_of_other_formulas": [{"formula": "Li2CrCl4", "space_group": "C2/c", "share_of_atoms": 0.7, "formation_energy_eV_per_atom": -1.757, "structure_is_from": "the Materials Project"}, {"formula": "CdCl2", "space_group": "R-3m", "share_of_atoms": 0.3, "formation_energy_eV_per_atom": -1.362, "structure_is_from": "the Materials Project"}], "energy_above_that_mixture_meV_per_atom": 29}, "notes_on_the_results": {"notes": ["The lowest orders that were compared lie within 1 meV per magnetic atom of each other, so in this method the crystal would order only below about 10 K, if at all, unless other pairs of spins couple more strongly.", "The crystal's relaxation began in space group R3 with 10 atoms in the primitive cell, and didn't keep that symmetry.", "Through its 6 Cl, Li1 shares a face with 1 Cr, edges with 3 Cd, and corners with 6 Li (Li–Cl–Li 124 to 137°) and 3 Cr. Through its 6 Cl, Li2 shares a face with 1 Cd, edges with 3 Cr, and corners with 6 Li (Li–Cl–Li 124 to 137°) and 3 Cd. Through its 6 Cl, Cd shares a face with 1 Li, edges with 3 Li, and corners with 3 Li and 6 Cr. Through its 6 Cl, Cr shares a face with 1 Li, edges with 3 Li, and corners with 3 Li and 6 Cd.", "Occupations of the d shells' natural orbitals, out of 1 for each spin, with U = 1 eV on Cr: Cr, majority 0.99 × 3, 0.98, 0.26 and minority 0.16, 0.08, 0.05, 0.04, 0.03.", "The electrons with a U may settle in several states, and this is the lowest that a search found in this cell. The orbitals with a U have less symmetry than the starting structure, and the atoms were free to follow."]}, "run_times": {"relaxation_and_ground_state": ["The learned potential PET-OMat, first guess at the structure, which DFT may not use (10 atoms): 6 s on 4 vCPUs (Intel Xeon).", "r²SCAN+U single point (10 atoms, 4×4×4 k-mesh, spin-polarised): 28 s on 4 vCPUs (Intel Xeon).", "r²SCAN+U search for the lowest filling of the orbitals, 3 runs (spin-polarised, light settings): from 17 s (10 atoms, 12 k-points) to 1.8 min (10 atoms, 16 k-points) on 4 vCPUs (Intel Xeon), summing to 2.9 min.", "r²SCAN+U single point, 11 runs (10 atoms, spin-polarised): from 22 s (48 k-points) to 43 s (4×4×4 k-mesh) on 4 vCPUs (Intel Xeon), summing to 6.0 min.", "r²SCAN+U single point, 12 runs (spin-polarised): from 10 s (20 atoms, 18 k-points, light settings) to 57 s (20 atoms, 108 k-points) on 16 vCPUs (Intel Xeon), summing to 4.4 min.", "r²SCAN+U relaxation, 2 runs (10 atoms, spin-polarised): 38 s (48 k-points, 11 steps) and 48 s (98 k-points, 12 steps) on 16 vCPUs (Intel Xeon).", "r²SCAN+U single point with band energies, 2 runs (20 atoms, 108 k-points, spin-polarised): 49 s (bands at 45 k-points) and 1.8 min (bands at 107 k-points) on 16 vCPUs (Intel Xeon).", "Together these used 2.9 vCPU-hours."]}}